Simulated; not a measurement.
{"formula": "Cu2O", "space_group": "I4_1/amd", "property": "lattice thermal conductivity", "of": {"temperature_K": 300}, "method": {"name": "the phonons' Boltzmann equation with three-phonon, four-phonon and isotope scattering, and wave-like tunnelling between branches, on forces from r²SCAN", "program": "The DFT code, phono3py 4.13 and FourPhonon 1.3, with our own scripts for the force constants", "known_error": "In our test of r²SCAN near 300 K on 7 crystals with such strongly damped phonons, it was typically a factor of 1.4 from the measured value, and mostly too low."}, "notes": ["The conductivity is a mean over directions, for the perfect lattice as it is at 0 K, whether or not that survives to this temperature.", "The force constants were fitted to the forces in 108 randomly displaced supercells, with Born charges found by perturbation theory with r²SCAN.", "The strongest bonds set the cubic forces' share, which says little of a loosely held atom.", "The carriers' medians are weighted by the heat that each mode carries, and that of the free path needn't be the product of the other two. These medians follow whichever modes still carry the heat, so more scattering can raise them.", "The carriers' speed along a direction is only its part that way, and the figures that name no direction are of the mean.", "Branches are counted from the lowest at each wavevector.", "The phonons' mesh has 2,250 wavevectors, and a listed mode's share of the heat is that of all its equivalent wavevectors together. The modes nearest Γ also stand for the longer waves that the mesh misses, so their shares, and those of the lowest frequencies, depend on the mesh. The four-phonon rates are sampled at random, so the lifetime and share of a mode that is scattered mostly that way can be far off.", "Tunnelling between branches is in the conductivity, and is left out of the shares of the heat and of the medians.", "Wavevectors q are in the reciprocal axes of the conventional cell.", "The remaining notes are on the crystal's structure and ground state.", "r²SCAN binds monovalent Cu in oxides too weakly against divalent Cu and the metal, by about 0.1 eV for each Cu atom in our test against measurement. So it makes Cu₂O unstable against CuO and Cu, though the real one is stable.", "r²SCAN puts Cu's and Ag's filled d levels too high, so such a compound's gap is typically 0.8 to 1.5 eV too narrow, and can close."], "caution": "Some of these results are doubtful; see the notes after them.", "structure": {"origin_choice": 2, "cell": {"a": 3.702, "c": 10.151}, "sites": [["Cu", "8e", 0, 0.25, 0.1538], ["O", "4a", 0, 0.75, 0.125]], "relaxed_in": "r²SCAN", "starting_structure": "a calculated one from the Open Quantum Materials Database"}, "values": {"conductivity_W_per_m_K": 2.5, "conductivity_by_axis_W_per_m_K": {"a": 3.4, "b": 3.4, "c": 0.89}, "isotopically_pure_conductivity_W_per_m_K": 2.5, "conductivity_in_100_nm_grains_W_per_m_K": 2.3, "conductivity_by_axis_within_one_100_nm_grain_W_per_m_K": {"a": 3.1, "b": 3.1, "c": 0.7}, "frequency_below_which_heat_is_carried_in_100_nm_grains_cm-1": {"50%": 122, "90%": 287}, "percent_of_heat_by_the_lowest_three_branches_in_100_nm_grains": 37, "lattice_thermal_diffusivity_mm2_per_s": 0.83, "isochoric_heat_capacity_MJ_per_m3_K": 3.06, "heat_carriers": {"median_free_path_nm": 1.9, "median_speed_km_per_s": 2.6, "median_lifetime_ps": 0.86, "percent_of_heat_capacity_that_carries_half_the_heat": 6.7}, "heat_carriers_along_the_best_direction": {"median_speed_km_per_s": 2.4, "median_lifetime_ps": 0.71, "percent_of_heat_capacity_that_carries_half_the_heat": 3.5}, "heat_carriers_along_the_worst_direction": {"median_speed_km_per_s": 1.3, "median_lifetime_ps": 7.5, "percent_of_heat_capacity_that_carries_half_the_heat": 0.16}, "frequency_below_which_heat_is_carried_cm-1": {"50%": 96, "90%": 284}, "percent_of_heat_by_frequency_cm-1": {"0 to 100": 51, "100 to 200": 17, "200 to 300": 23, "300 to 400": 3, "400 to 500": 0, "500 to 600": 2, "over 600": 3}, "percent_of_heat_by_branch": {"1": 18, "2": 13, "3": 11, "4": 6, "5": 2, "6": 2, "7 to 18": 49}, "modes_that_carry_the_most_heat": [{"branch": 1, "at": "q = (1/15, 0, 1/5)", "equivalent_wavevectors": 8, "frequency_cm-1": 15, "speed_km_per_s": 2.1, "lifetime_ps": 27, "percent_of_heat": 1.9}, {"branch": 2, "at": "q = (1/15, 0, 1/5)", "equivalent_wavevectors": 8, "frequency_cm-1": 17, "speed_km_per_s": 2.2, "lifetime_ps": 20, "percent_of_heat": 1.6}, {"branch": 2, "at": "q = (1/15, 0, 0)", "equivalent_wavevectors": 4, "frequency_cm-1": 14, "speed_km_per_s": 2.2, "lifetime_ps": 35, "percent_of_heat": 1.6}, {"branch": 3, "at": "q = (1/15, 0, 1/5)", "equivalent_wavevectors": 8, "frequency_cm-1": 41, "speed_km_per_s": 5.2, "lifetime_ps": 3.5, "percent_of_heat": 1.5}, {"branch": 3, "at": "q = (1/15, 0, 0)", "equivalent_wavevectors": 4, "frequency_cm-1": 40, "speed_km_per_s": 6.0, "lifetime_ps": 3.8, "percent_of_heat": 1.2}, {"branch": 4, "at": "q = (1/15, 1/15, 1/5)", "equivalent_wavevectors": 8, "frequency_cm-1": 50, "speed_km_per_s": 4.9, "lifetime_ps": 3.2, "percent_of_heat": 1.1}, {"branch": 3, "at": "q = (0, 0, 1/5)", "equivalent_wavevectors": 2, "frequency_cm-1": 20, "speed_km_per_s": 3.0, "lifetime_ps": 24, "percent_of_heat": 1.0}, {"branch": 1, "at": "q = (1/15, 1/15, 1/5)", "equivalent_wavevectors": 8, "frequency_cm-1": 18, "speed_km_per_s": 2.0, "lifetime_ps": 17, "percent_of_heat": 0.9}], "heat_capacity_weighted_anharmonic_linewidth_percent_of_frequency": 7.6, "cubic_forces_at_classical_thermal_displacements_percent_of_harmonic": 23, "four_phonon_percent_of_heat_carrying_phonons_scattering": 26, "tunnelling_percent_of_conductivity": 13}, "measured": ["Measured on Cu2O (cuprite, Pn-3m): thermal conductivity 5.58 W/(m K) (299 K).", "Measured on Cu2O (Pn-3m): thermal conductivity 0.0558 W/(cm K) (299.6 K, 99.96% pure, large single crystal)."], "ground_state": {"method": "r²SCAN", "program": "dft", "energy_above_hull_meV_per_atom": 126, "magnetic_order": "none"}, "notes_on_the_results": {"notes": ["The conductivity would be 49% higher without four-phonon scattering, and 3% lower in the relaxation-time approximation.", "Our own correction for the longest sound waves, which phono3py's mesh samples poorly, gives 5% of the conductivity.", "The grains' walls are taken to scatter every phonon. The conductivity in grains includes 0.34 W/(m K) of tunnelling, which was calculated again with the walls' scattering added to the modes' widths. The values by axis within one grain include tunnelling.", "Tunnelling isn't calculated again for the mean values without four-phonon scattering and with one isotope of each element, but is held at 0.34 W/(m K).", "By the fitted force constants, the lowest optical mode at Γ is 53 cm⁻¹, moving the atoms mostly along c, with 100% of its kinetic energy on Cu; and the lowest mode of the waves that double the cell, at the zone-boundary point q = (0, 0, 1), is 19 cm⁻¹, moving the atoms mostly perpendicular to c, with 91% of its kinetic energy on Cu. Under 40 cm⁻¹ the fit can be off by tens of cm⁻¹, and can hide a weak instability. A mode can be low because its atoms are heavy, so these shares needn't show which atom is held most loosely.", "At 300 K its phonons are strongly damped. Heat then also shifts their frequencies, which is left out, and can change the value by a third or more.", "A separate calculation of its harmonic spectrum, by frozen waves, found no imaginary mode at its own wavevectors.", "The remaining notes are on the crystal's structure and ground state.", "The crystal's relaxation began in space group P4_32_12 with 12 atoms in the primitive cell, and ended within 0.03 Å of the higher symmetry of space group I4_1/amd.", "Another structure of this formula, a measured one (COD 9007497) in space group Pn-3m, lies 100 meV per atom below the crystal."]}, "run_times": {"this_property": ["Drawing of randomly displaced supercells: 1 s on 4 vCPUs (AMD EPYC).", "r²SCAN single point, 110 runs: from 11 s (18 atoms, 100 k-points) to 38 s (30 atoms, 120 k-points) on 16 vCPUs, summing to 33 min.", "r²SCAN single point, 2 runs (18 atoms, 75 k-points): 26 to 27 s each on 4 vCPUs (AMD EPYC).", "r²SCAN DFPT permittivity and Born charges with their ground state (6 atoms, 576 k-points, 1,944-point k-mesh for the density and further k-points of its own for the field's response): 45 s on 16 vCPUs (AMD EPYC).", "phono3py and FourPhonon, phonon Boltzmann transport with three-phonon scattering and randomly sampled four-phonon processes, after a fit of force constants to given forces (6 atoms, 2,250 three-phonon q-points): 2.6 min on 16 vCPUs (Intel Xeon).", "Together these used 9.8 vCPU-hours."]}}